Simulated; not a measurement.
{"formula": "ScZr2Sn", "space_group": "Cmcm", "property": "Bader charges", "method": {"name": "r²SCAN, with Bader's analysis of the density", "program": "our DFT code", "known_error": "In our tests on over 100 crystals, our DFT code's and VASP's mean charges of an element differed by 0.01 e in the median, and by about 0.3 e at most, in perchlorates, where our DFT code's match a calculation with all the electrons."}, "notes": ["Sites are numbered by element in the order of the structure's list, and are given only where an element's atoms differ by 0.05 e or more.", "A Bader charge is not an oxidation state: in a salt it's usually smaller, and in an alloy it also counts how the atoms share the space.", "Our own script averages the atoms' charges, and gives any maximum of the density on a bond between two like atoms of a non-metal or metalloid to those atoms.", "Electrons between the atoms, as in an electride, count as an atom's unless the density has a maximum there.", "The values leave out spin–orbit coupling."], "structure": {"cell": {"a": 4.286, "b": 20.721, "c": 4.294}, "sites": [["Sc", "4c", 0, 0.1896, 0.25], ["Zr", "4c", 0, 0.5556, 0.25], ["Zr", "4c", 0, 0.9421, 0.25], ["Sn", "4c", 0, 0.3331, 0.25]], "relaxed_in": "r²SCAN", "starting_structure": "a calculated one from the Alexandria database"}, "values": {"mean_charges_e": {"Sc": 1.47, "Zr": 0.27, "Sn": -2.01}, "charges_of_unlike_sites_e": {"Zr1": 0.2, "Zr2": 0.34}, "mean_basin_volumes_Å3": {"Sc": 13.8, "Zr": 21.4, "Sn": 38.8}}, "ground_state": {"method": "r²SCAN", "program": "our DFT code", "energy_above_hull_meV_per_atom": 10, "magnetic_order": "none"}, "run_times": {"this_property": ["Our DFT code, r²SCAN single point with Bader charges (8 atoms, 480 k-points): 60 s on 4 vCPUs (AMD EPYC)."]}}